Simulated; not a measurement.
{"defect": "Al in place of Ga", "passivant": "H", "place": "3.0 Å into the amorphous InGa₃Zn₂O₈ from interface 1, amorphous InGa₃Zn₂O₈ under amorphous HfO₂", "stack": "amorphous HfO₂ on amorphous InGa₃Zn₂O₈", "series": ["H beside an impurity on one Ga site of amorphous InGa₃Zn₂O₈ (at Ga12) in a stack of amorphous HfO₂ on amorphous InGa₃Zn₂O₈, by the impurity", "H beside Al on the Ga site of amorphous InGa₃Zn₂O₈ in a stack of amorphous HfO₂ on amorphous InGa₃Zn₂O₈, by its depth at interface 1, amorphous InGa₃Zn₂O₈ under amorphous HfO₂"], "model": "The clean cell has 260 atoms and is 11.0 × 11.0 Å in the plane. It repeats 14 Å of amorphous InGa₃Zn₂O₈ and 12 Å of amorphous HfO₂, with no vacuum. The periodic stack has 14 Å of amorphous InGa₃Zn₂O₈ and 12 Å of amorphous HfO₂, with two abrupt interfaces and no hydrogen. Both glasses were melted and quenched together, with walls to keep their cations from mixing, on the learned potential NEP89, and then annealed on the learned potential PET-MAD, while a restraint kept the layers from polarising along the normal. This one was chosen from 8 that r²SCAN relaxed, by their energies, gaps, built-in fields and odd coordinations. It was quenched as InGaZnO₄, and Ga then replaced half of the In, evenly in depth and on the sites with fewer neighbours. r²SCAN aged it by keeping whichever of 601 local disturbances lowered it, and relaxed its atoms and its period at a fixed area. The glass rearranged on that replacement, with atoms moving by up to 2.3 Å, so a site may have other neighbours than in the InGaZnO₄ stack. It is one model of many possible local structures.", "method": "Plane-wave PAW DFT in our DFT code, with waves that fade out about a cutoff of 510 eV and end at 561, the one k-point (¼, ¼, ¼) and 0.01 eV of Gaussian smearing. The meta-GGA r²SCAN and the screened hybrid HSE06 each relaxed all the atoms, at a fixed lattice. The learned potential PET-MAD, which knows no charge, relaxed 54 starts of the bare defect and 80 with the passivant, and proposed their forms. Rough neutral single points, and then the relaxed states' orbitals, suggested which charges could be stable with the Fermi level between about 0.0 and 3.1 eV on HSE06's scale below. No charge past ±4 was tried, nor past ±2 in a cell that differs from the clean one only by an O atom or an added H. r²SCAN relaxed the likeliest forms, and any that were built by rule, with the charge +2, +1, 0 or −1 when bare and +1 or 0 with the passivant. In each charge that the bare defect or the passivated one held, it also relaxed any new form among the lowest two that another learned potential found from those forms and 32 or more distortions. For the bare and the passivated defect that search had two rounds, whose starts and forms are counted together, repeats included. The second had more and other distortions, and handed up to twice as many forms to r²SCAN. HSE06 relaxed the lowest of them, and further starts. Each charge's lowest state was then solved again with a free spin and a search for lower electronic states. A charge counts only if it stays at the defect, and its periodic images are removed by this study's own solution of Komsa and Pasquarello's model for layered dielectrics. The single points are only of the charges that HSE06 holds. So small a cell can't show a shallow level. A layer's band edges are calculated apart, in the same functional on a k-mesh, and lined up by the potential at its inner atoms. They are the bulk material's, and lack a thin layer's confinement, though a monolayer's are those of the lone sheet. A crystal's have r²SCAN's shift from spin–orbit coupling, which nothing else has, and a glass's lie in the tails of its bands. No energy has vibrations or temperature.", "known_errors": "Against 10 measured activation energies of H₂'s reaction with dangling bonds and of the H's loss, with zero-point terms, HSE06 was 0.35 eV off on average (16% of their size). That missed our marks, but beat predicting no change between like cases. The others' mean misses were: HISS 0.36 eV (17%), r²SCAN 0.39 eV (18%). At the Si and Ge of a channel, its barriers counted from H₂ in the gas were on average 0.33 eV too low (21%), and its energies to free an H atom 0.48 eV too high (18%). Some of the measured barriers count from H₂ dissolved in the oxide, which could move that first error by 0.1 eV (6%) either way. Those are all in Si, SiGe, SiC or SiO₂, and no other material's, passivant's or step's energy was checked. r²SCAN's anharmonic X–H stretches were on average 2.6% from 12 measured ones, some of them on free surfaces. That failed our check, as it did no better between like cases than predicting no change. Against 10 measured levels of dangling bonds at Si and SiC under SiO₂, HSE06 was 0.58 eV off on average (28% of the gap). That failed our check, as it did no better between like cases than predicting no change. On Si its +1/0 levels were on average 0.31 eV too low (28%), and its 0/−1 levels 0.13 eV too high (12%). On SiC those of a C adatom over a second-layer C, which may not be the measured centre, were 2.01 eV too high (62%). Against 46 measured levels of main-group defects in bulk crystals, placed in the middle of such stacks' channels, HSE06 gave a value for 43, and was 0.13 eV off on average (7% of the gap). That missed our marks, but beat predicting no change between like cases. Against 24 measured levels of transition metals placed likewise, HSE06 was 0.18 eV off on average (13% of the gap). That passed our check. Against 9 measured levels in insulators, which are less surely assigned, HSE06 gave a value for 7, and was 0.54 eV off on average (8% of the insulator's calculated gap), mostly too low. That missed our marks, but beat predicting no change between like cases. Against 36 measured valence offsets at insulators, HSE06 was 0.73 eV off on average (36% of their size), mostly too low. That missed our marks, but beat predicting no change between like cases. HSE06's isotropic hyperfine couplings were a median of 22% from 9 measured ones. That missed our marks, but beat predicting no change between like cases. A 4×4 k-mesh moved r²SCAN's formation energies of seven defects by up to 0.03 eV (about 1%) in a stack on Si that is 12 Å wide, and a Si vacancy's by 0.18 eV (about 5%) in one of 11 Å. The search for forms had one round unless the method says two, and it can miss a lower one, above all in a glass. After one round, a harder search put some charge over 0.1 eV lower in r²SCAN in 18 of 70 random defects, by 0.55 eV on average (19% of those formation energies) and up to 1.3. After two, a third round did so in 8 of 50 others, by 0.47 eV on average (23% of those formation energies) and up to 1.0. A state with fewer than two unpaired electrons had our DFT code's light search for lower electronic states, and its standard one lowered none of 180 such states. In 139 defects, VASP's r²SCAN levels on the same structures differed by 0.02 eV on average (0.8% of the first layer's HSE06 gap). In 73 cases drawn at random, a wider search from another seed found a passivated form over 0.1 eV lower in r²SCAN for 21, by up to 3.44 eV (74% of its binding energy). In 69 cases, VASP's r²SCAN binding energy on the same structures differed by 0.03 eV on average (0.5%).", "notes": ["The lone interstitial: In HSE06's charge +1 it brings the new bonds Ga3–O78, Zn51–O95 and O101–H261.", "In HSE06 the valence band of amorphous HfO₂ reaches into the gap of amorphous InGa₃Zn₂O₈, to 0.47 eV, so a level or a Fermi level under that lies in that band.", "Bare: None of the other charges that were tried gave HSE06 a deep level in that range. This cell can't show a shallow level.", "With the passivant: Other charges were tried only in r²SCAN, which gave none that HSE06 took up. This cell can't show a shallow level.", "With the passivant: In charge +1 it lies 1.6 Å into the amorphous InGa₃Zn₂O₈ from interface 1, amorphous InGa₃Zn₂O₈ under amorphous HfO₂.", "The interstitial H that some binding energies count from isn't at the named place in every charge. In HSE06 its charge +1 lies 6.8 Å into the amorphous InGa₃Zn₂O₈."], "conventions": "Edges, levels and orbitals count from each functional's own valence edge of amorphous InGa₃Zn₂O₈, where that layer comes nearest to the bare defect, though a lone interstitial inside that layer counts from the edge at its own place. A built-in field makes that edge vary with depth, which moves any energy that changes the charge. A binding energy is what it takes to remove the passivant, and a reaction energy is negative where passivation gives energy off. An energy at an edge or at mid-gap has the Fermi level there in amorphous InGa₃Zn₂O₈, and each defect in its lowest held charge. Atoms keep their numbers in the clean stack, added ones follow those, and z runs across the layers. Each near atom is at its periodic image nearest the defect, so a bond may cross the cell's edge. An IAO charge is an atom's charge in our DFT code's intrinsic atomic orbitals.", "band_edges_eV": {"HSE06": {"amorphous InGa₃Zn₂O₈": {"valence": 0.0, "conduction": 2.86}, "amorphous HfO₂": {"valence": 0.47, "conduction": 6.03}}, "HISS": {"amorphous InGa₃Zn₂O₈": {"valence": 0.0, "conduction": 3.81}, "amorphous HfO₂": {"valence": 0.5, "conduction": 6.86}}, "TASK": {"amorphous InGa₃Zn₂O₈": {"valence": 0.0, "conduction": 2.71}, "amorphous HfO₂": {"valence": 0.34, "conduction": 5.65}}, "r²SCAN": {"amorphous InGa₃Zn₂O₈": {"valence": 0.0, "conduction": 1.71}, "amorphous HfO₂": {"valence": 0.36, "conduction": 4.81}}}, "binding_energy_eV": {"against a free H atom": {"at the valence edge": {"HSE06": 5.86, "HISS": 6.5, "r²SCAN": 4.99}, "at mid-gap": {"HSE06": 4.43, "HISS": 4.59, "r²SCAN": 4.14}, "at the conduction edge": {"HSE06": 3.0, "HISS": 2.69, "r²SCAN": 3.28}}, "against interstitial H, as found at one place 4.9 Å into the amorphous InGa₃Zn₂O₈": {"at the valence edge, where HSE06 gives that the charge +1": {"HSE06": 0.04, "r²SCAN": 0.1}, "at mid-gap, where HSE06 gives that the charge +1": {"HSE06": 0.04, "r²SCAN": 0.1}, "at the conduction edge, where HSE06 gives that the charge +1": {"HSE06": 0.04, "r²SCAN": 0.1}}}, "reaction_energy_at_mid-gap_eV": {"exchanging atoms with H₂ molecules": {"HSE06": -2.16, "HISS": -2.33, "r²SCAN": -1.8}}, "effect on the gap of amorphous InGa₃Zn₂O₈": {"bare, it is neutral across the gap; with the passivant, it has the charge +1 across the gap, as a fixed charge or an ionised donor": ["HSE06", "HISS", "r²SCAN"]}, "lowest_held_charges_as_the_Fermi_level_rises_through_that_gap": {"bare": {"HSE06": ["0"], "HISS": ["0"], "TASK": ["0"], "r²SCAN": ["0"]}, "passivated": {"HSE06": ["+1"], "HISS": ["+1"], "r²SCAN": ["+1"]}}, "charge_transition_levels_eV": {"bare": "No deep level was found.", "passivated": "No deep level was found."}, "agreement_of_the_functionals": {"spread_of_the_binding_energy_at_mid-gap": "0.45 eV, or 10% of HSE06's binding energy", "all_give_the_reaction_with_the_elements_one_sign": true, "all_give_one_effect_on_the_gap": true}, "bare_at_mid-gap_in_HSE06": [{"charge": "0", "net_spin_moment_mu_B": 0, "atoms": [{"atom": "Al261", "bonds_angstrom": {"O227": 1.727, "O212": 1.76, "O196": 1.778, "O112": 1.826}, "bond_angles_degrees": [98.0, 100.1, 104.9, 108.1, 120.7, 126.9], "iao_charge": 1.26}], "new_bonds_angstrom": {"O112–Al261": 1.83, "O196–Al261": 1.78, "O212–Al261": 1.76, "O227–Al261": 1.73}, "largest_move_of_a_host_atom_angstrom": {"within 5 Å": 0.08, "beyond": 0.04}, "included_correction_for_periodic_images_eV": 0.0}], "passivated_in_HSE06": [{"charge": "+1", "net_spin_moment_mu_B": 0, "atoms": [{"atom": "Al261", "bonds_angstrom": {"O227": 1.731, "O112": 1.754, "O196": 1.787, "O212": 1.813}, "bond_angles_degrees": [97.8, 101.6, 104.1, 107.2, 122.7, 125.4], "iao_charge": 1.26}, {"atom": "H262", "bonds_angstrom": {"O113": 0.965}, "iao_charge": 0.39}, {"atom": "Ga2", "bonds_angstrom": {"O78": 1.895, "O90": 1.91, "O249": 1.951, "O112": 1.961, "O195": 2.119}, "iao_charge": 1.07, "iao_charge_in_the_clean_stack": 1.06}, {"atom": "O212", "bonds_angstrom": {"Al261": 1.813, "Ga8": 1.94, "Ga20": 2.056, "Zn42": 2.227}, "bond_angles_degrees": [90.7, 107.6, 108.9, 112.9, 113.2, 122.6], "iao_charge": -0.87, "iao_charge_in_the_clean_stack": -0.77}, {"atom": "Ga8", "bonds_angstrom": {"O253": 1.837, "O119": 1.878, "O212": 1.94, "O235": 2.08, "O211": 2.105}, "iao_charge": 1.09, "iao_charge_in_the_clean_stack": 1.08}, {"atom": "O112", "bonds_angstrom": {"Al261": 1.754, "Ga2": 1.961, "Hf144": 2.238, "In23": 2.368}, "bond_angles_degrees": [88.9, 91.3, 91.4, 94.1, 131.8, 136.4], "iao_charge": -0.84, "iao_charge_in_the_clean_stack": -0.83}, {"atom": "Ga20", "bonds_angstrom": {"O83": 1.875, "O197": 1.88, "O218": 1.918, "O212": 2.056, "O82": 2.077}, "iao_charge": 1.07, "iao_charge_in_the_clean_stack": 1.07}, {"atom": "In23", "bonds_angstrom": {"O259": 2.121, "O90": 2.205, "O91": 2.233, "O196": 2.262, "O113": 2.307, "O112": 2.368, "O114": 2.399}, "iao_charge": 1.2, "iao_charge_in_the_clean_stack": 1.18}], "new_bonds_angstrom": {"Ga2–O112": 1.96, "Ga8–O212": 1.94, "Ga20–O212": 2.06, "In23–O112": 2.37, "Zn42–O212": 2.23, "Zn60–O213": 2.15, "O64–Hf173": 2.24, "O112–Hf144": 2.24, "O112–Al261": 1.75, "O113–H262": 0.96, "Hf178–O242": 2.1, "O196–Al261": 1.79, "O212–Al261": 1.81, "O227–Al261": 1.73}, "broken_bonds_angstrom": {"Ga2–O212": 3.87, "Ga8–O112": 4.55, "Ga20–O112": 3.64, "In23–O212": 4.53, "Zn42–O112": 3.58, "Zn60–O109": 2.71, "O89–Hf173": 3.07, "Hf144–O212": 4.9, "Hf172–O242": 3.3}, "largest_move_of_a_host_atom_angstrom": {"within 5 Å": 2.99, "beyond": 0.68}, "included_correction_for_periodic_images_eV": 0.01, "near_atoms_angstrom": {"Al261": [0.53, 0.51, -1.38], "H262": [-0.53, -0.51, 1.38], "O113": [0.31, -0.93, 1.6], "O227": [-0.82, 1.45, -0.88], "O112": [1.91, 0.08, -0.38], "O196": [-0.13, -1.14, -1.59], "In23": [1.23, -2.17, -0.11], "Zn51": [-1.95, -1.88, -0.56], "Hf144": [2.23, 0.2, 1.83], "O237": [1.53, 2.09, 1.43], "O257": [-2.83, -1.27, 0.99], "Zn57": [-0.09, 2.24, 2.49], "O212": [1.17, 1.49, -2.77], "O114": [-0.84, -3.23, 0.48], "O91": [2.89, -1.66, 1.29], "O193": [1.14, 0.42, 3.61], "Ga2": [3.77, -0.47, -0.67], "O90": [3.08, -2.13, -1.31], "O117": [-1.68, -0.34, 3.61], "Hf178": [0.17, -1.38, 3.86], "O195": [4.03, 1.01, 0.83], "Ga20": [1.72, 3.33, -2.03], "O197": [-0.07, 3.92, -1.96], "O218": [3.33, 2.51, -1.39], "O259": [1.76, -4.07, 0.67], "Ga8": [0.11, 1.29, -4.38], "O82": [1.99, 4.25, -0.19], "O211": [-1.63, 2.32, -3.78], "Zn42": [2.92, 0.56, -3.77], "O119": [-1.08, -0.13, -4.72], "O249": [4.36, 0.15, -2.42], "O235": [1.53, -0.18, -4.75], "O78": [5.41, -1.29, -0.2], "O83": [2.42, 4.45, -3.36], "O253": [0.73, 2.58, -5.54]}}], "hydrogen's_vibrations_in_r²SCAN": {"charge": "+1", "stretches_with_only_that_bond's_atoms_moving_per_cm": [{"bond": "O113–H262", "length_angstrom": 0.97, "with_H": {"harmonic": 3678, "anharmonic_fundamental": 3493}, "with_D": {"harmonic": 2678, "anharmonic_fundamental": 2579}}], "harmonic_modes_of_its_H_with_all_other_atoms_held_per_cm": [621, 816, 3571], "their_zero_point_energy_eV": {"H": 0.31, "D": 0.22}}, "higher_forms_with_the_passivant": {"charge +1": {"r²SCAN": [{"eV_higher": 0.1, "net_spin_moment_mu_B": 0, "new_bonds_angstrom": {"O112–Al261": 1.79, "O196–Al261": 1.76, "O212–Al261": 1.74, "O227–Al261": 1.76, "O227–H262": 1.01}, "broken_bonds_angstrom": {"Ga21–O227": 2.74}}, {"eV_higher": 0.32, "net_spin_moment_mu_B": 0, "new_bonds_angstrom": {"Zn57–O117": 2.05, "O73–Hf164": 2.64, "O112–Al261": 1.82, "Hf178–O242": 2.4, "O196–Al261": 1.77, "O212–Al261": 1.76, "O227–Al261": 1.74, "O237–H262": 0.97}, "broken_bonds_angstrom": {"Zn57–O237": 2.72}}, {"eV_higher": 0.55, "net_spin_moment_mu_B": 0, "new_bonds_angstrom": {"Zn42–O101": 2.12, "Zn60–O213": 2.11, "O73–Hf164": 2.46, "O112–Al261": 1.8, "Hf171–O255": 2.47, "Hf173–O201": 2.28, "Hf178–O242": 2.09, "O196–Al261": 1.78, "O212–Al261": 1.79, "O218–H262": 0.99, "O227–Al261": 1.74}, "broken_bonds_angstrom": {"Ga2–O195": 2.83, "Ga8–O211": 2.96, "Ga15–O218": 2.43, "In23–O212": 2.68, "In28–O90": 3.01, "Zn42–O112": 3.73, "Zn60–O109": 2.78, "Hf164–O201": 3.38, "Hf172–O242": 3.34, "Hf176–O221": 2.83}}, {"eV_higher": 0.62, "net_spin_moment_mu_B": 0, "new_bonds_angstrom": {"Zn60–O213": 2.15, "O73–Hf164": 2.48, "O112–Al261": 1.82, "Hf171–O255": 2.5, "Hf173–O201": 2.28, "Hf178–O242": 2.1, "O196–Al261": 1.77, "O212–Al261": 1.78, "O218–H262": 0.99, "O227–Al261": 1.73}, "broken_bonds_angstrom": {"Ga2–O195": 2.73, "In23–O212": 2.69, "In28–O90": 3.0, "Zn60–O109": 2.74, "Hf164–O201": 3.37, "Hf172–O242": 3.31}}, {"eV_higher": 0.8, "net_spin_moment_mu_B": 0, "new_bonds_angstrom": {"O112–Al261": 1.83, "Hf178–O242": 2.58, "O196–Al261": 1.78, "O212–Al261": 1.77, "O218–H262": 0.99, "O227–Al261": 1.73}, "broken_bonds_angstrom": {"Ga2–O195": 2.39, "In28–O90": 2.82}}, {"eV_higher": 0.87, "net_spin_moment_mu_B": 0, "new_bonds_angstrom": {"Ga3–O78": 2.04, "Zn42–O101": 1.97, "Zn51–O95": 2.23, "O112–Al261": 1.83, "O112–H262": 0.97, "O196–Al261": 1.77, "O212–Al261": 1.75, "O227–Al261": 1.71}, "broken_bonds_angstrom": {"Ga3–O101": 2.87, "Ga8–O211": 3.09, "Ga20–O112": 2.67, "Zn42–O112": 3.55}}, {"eV_higher": 1.04, "net_spin_moment_mu_B": 0, "new_bonds_angstrom": {"O112–Al261": 1.81, "Hf178–O242": 2.62, "O196–Al261": 1.76, "O212–Al261": 1.8, "O212–H262": 1.05, "O227–Al261": 1.71}, "broken_bonds_angstrom": {"In23–O212": 2.76, "In28–O90": 2.89}}]}}, "charges_tried_and_not_held_with_the_passivant": {"r²SCAN": {"0": "an electron lay in the stack's own empty states, wholly or in part"}}, "run_times": ["r²SCAN relaxation in our DFT code, 61 runs (260 to 261 atoms): 157 to 1,733 s each on 16 vCPUs (AMD EPYC, Intel Xeon).", "search of the defect's forms with the learned potential PET-MAD, 6 runs (260 to 261 atoms): 286 to 1,073 s each on 16 vCPUs (AMD EPYC, Intel Xeon).", "r²SCAN single point with a search for lower states in our DFT code, 8 runs (260 to 261 atoms): 175 to 481 s each on 32 vCPUs (AMD EPYC, Intel Xeon).", "r²SCAN rough single points on the proposed forms in our DFT code, 15 runs (260 to 261 atoms): 146 to 490 s each on 16 vCPUs (AMD EPYC, Intel Xeon).", "relaxations with a learned potential, and not DFT, 11 runs (260 to 261 atoms): 8 to 19 s each on one shared H100.", "HSE06 relaxation in our DFT code, 6 runs (260 to 261 atoms): 327 to 2,322 s each on 32 vCPUs (AMD EPYC, AMD EPYC 9755, Intel Xeon).", "HSE06 single point with a search for lower states in our DFT code, 2 runs (260 to 261 atoms): 1,134 to 1,566 s each on 32 vCPUs (AMD EPYC).", "HSE06 relaxation in our DFT code, 3 runs (260 to 261 atoms): 21 to 84 s each on one H200.", "HSE06 single point with a search for lower states in our DFT code, 3 runs (260 to 261 atoms): 58 to 62 s each on one H200.", "HISS single point with a search for lower states in our DFT code (260 atoms): 76 s on one H200.", "HISS single point with a search for lower states in our DFT code, 2 runs (260 to 261 atoms): 1,857 to 2,844 s each on 32 vCPUs (Intel Xeon).", "TASK single point with a search for lower states in our DFT code, 2 runs (260 atoms): 219 to 666 s each on 32 vCPUs (AMD EPYC, Intel Xeon).", "r²SCAN displacements of hydrogen in our DFT code (261 atoms): 917 s on 16 vCPUs (Intel Xeon).", "HSE06 relaxation in our DFT code (261 atoms): 22 s on one H100.", "HSE06 single point with a search for lower states in our DFT code (261 atoms): 66 s on one H100."]}